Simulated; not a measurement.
{"material": "Fm-3m ScAs(100) on P6₄22 TaSi₂(10-11)", "family": "joints between two conductors", "design": {"substrate": "TaSi2", "film": "ScAs", "fit": 1}, "method": "One abrupt interface between two stoichiometric slabs in vacuum, at 0 K, with the film strained to the substrate. Indices are on the axes of each space group's standard setting. Each crystal was relaxed beforehand in r²SCAN+rVV10 in VASP. The learned potential PET-MAD ranked its faces and endings, and with D3 chose the arrangement, and but for magnetic metals and some other magnets set the film's thinning and inner displacements and each slab's far face, which DFT holds as they are. r²SCAN+rVV10 in our DFT code (PAW, 480 eV, dipole correction) relaxed up to 6 Å on each side of the interface, and the same atoms of each slab alone, for up to three pairs of endings. The values are those of the pair with the highest work of separation less the cost of its two cuts, which is the potential's less what the bare slabs gain in DFT.", "check_against_measurements": {"summary": "The works were compared with published values for 30 pairs. The 6 pairs of solid elements, whose values rest on estimated surface energies, were 0.27 J/m² off (root mean square), but the 24 of a metal on a carbide, nitride or boride, mostly measured as liquid drops and then raised by 28% (the median by which the solid metals' calculated surface energies exceed their liquids' measured surface tensions), were 1.3 J/m² too high on average, and their differences hardly beat predicting none (1.15 against 1.26 J/m²). The work functions of 41 faces, nearly all of elements, were 0.31 eV off, and 0.11 eV too low on average. Works between other compounds, and the distance, are unchecked. About a fifth of the library was added after this comparison: most of its magnets, ordered alloys and semimetals, every crystal of over 24 atoms, and those with Pr, Nd or a noble gas.", "properties": {"work of separation": {"bar": "missed, with an error in a change of 1.18 J/m², against a bar of 0.45 and 1.44 for predicting no change", "least_change_taken_as_resolved": "1.45 J/m²"}, "contact potential": {"bar": "missed, with an error in a change of 0.41 eV, against a bar of 0.30 and 0.82 for predicting no change", "least_change_taken_as_resolved": "0.45 eV"}}}, "warnings": ["Nothing tests how far the two crystals would react in time, or whether this interface could be grown. Other faces, endings or oxygen contents can give very different values."], "caution": "Some of these results are doubtful; see the notes after them.", "substrate": {"formula": "TaSi2", "space_group": "P6_422", "lattice_lengths_A": [4.767, 4.767, 6.553], "face": "(10-11)", "cells_in_the_ending": 1, "outer_planes_before_relaxing": "Si, TaSi at 0.5 Å, Ta at 1.1 Å, TaSi at 1.7 Å", "on_the_relaxed_bare_face": "each element's outermost atom lies at a depth of 0.0 Å for Si and 0.6 Å for Ta", "bare_work_function_eV": 4.63}, "film": {"formula": "ScAs", "space_group": "Fm-3m", "lattice_lengths_A": [5.47, 5.47, 5.47], "face": "(100)", "cells_in_the_ending": 1, "outer_planes_before_relaxing": "ScAs, ScAs at 2.7 Å", "on_the_relaxed_bare_face": "each element's outermost atom lies at a depth of 0.0 Å for As and 0.2 Å for Sc", "note": "The lattice lengths are the unstrained crystal's, and the bare levels the strained film's.", "bare_work_function_eV": 4.33}, "fit": "10 cells of ScAs(100) on 4 of TaSi₂(10-11), with [001] along [01-1-1], in 147.7 Å² and 244 atoms; the film is strained by +2.6% and −3.8% in the plane and +0.5% along its normal", "values": {"work_of_separation_J_per_m2": 1.71, "shortest_distance_across_A": 2.43, "contact_potential_eV": -0.3}, "standard_errors": {}, "definitions": {"work_of_separation_J_per_m2": "The energy to part the interface into two relaxed slabs, with the film still strained.", "shortest_distance_across_A": "The shortest distance between an atom of the substrate and one of the film.", "contact_potential_eV": "The film's work function less the substrate's, on the bare faces that join."}, "search": ["the learned potential PET-MAD, with D3's dispersion, relaxed 30 placings of 3 pairs of endings, and has a work of separation of 2.04 J/m² for this one", "TaSi₂ ends, before relaxing and in one cell of its face, in Si, TaSi at 0.5 Å, Ta at 1.1 Å, TaSi at 1.7 Å", "ScAs ends, before relaxing and in one cell of its face, in ScAs, ScAs at 2.7 Å"], "other_endings": ["in the same DFT with TaSi₂ ending in Si, Si at 0.7 Å, TaSi at 1.2 Å, Ta at 1.8 Å (the cut goes through a plane of Si₂, and leaves it partly filled, with Si), which ranks 0.53 J/m² behind: contact potential −0.38 eV and work of separation 1.04 J/m², with a bare work function of 4.71 eV for TaSi₂ and As–Si nearest across (its joined cell's furthest atom, of Si, moved 0.68 Å)", "in the same DFT with TaSi₂ ending in Si₂, Si at 0.7 Å, TaSi at 1.2 Å, Ta at 1.8 Å, which ranks 0.56 J/m² behind: contact potential −0.70 eV and work of separation 1.12 J/m², with a bare work function of 5.03 eV for TaSi₂ and As–Si nearest across (its joined cell's furthest atom, of Sc, moved 0.51 Å)"], "bonding": "shortest distance across 2.43 Å (As–Si, the film's atom first); contacts within 1.17 times their covalent radii and 0.7 Å of both atoms' shortest: As–Si 2.7 per nm² at 2.43–2.56 Å, As–Ta 6.1 per nm² at 2.57–3.05 Å, Sc–Si 6.1 per nm² at 2.58–3.21 Å, Sc–Ta 4.7 per nm² at 3.09–3.68 Å", "structure": {"cell_A": [[-7.151, 7.745, 0.0], [-11.918, -7.745, 0.0], [0.0, 0.0, 40.32]], "symbols": "Si Si Si Si Ta Ta Ta Si Si Si Si Si Si Ta Ta Ta Si Si Si Si Si Si Ta Ta Ta Si Si Si Si Si Si Ta Ta Ta Si Si Si Si Si Si Ta Ta Ta Si Si Si Si Si Si Ta Ta Ta Si Si Si Si Si Si Ta Ta Ta Si Si Si Si Si Si Ta Ta Ta Si Si Si Si Si Si Ta Ta Ta Si Si Si Si Si Si Ta Ta Ta Si Si Si Si Si Si Ta Ta Ta Si Si Si Si Si Si Ta Ta Ta Si Si Si Si Si Si Ta Ta Ta Si Si Si Si Si Si Ta Ta Ta Si Si Si Si Si Si Ta Ta Ta Si Si Si Si Si Si Ta Ta Ta Si Si Sc As Sc As Sc As Sc As Sc As Sc As Sc As Sc As Sc As Sc As Sc As Sc As Sc As Sc As Sc As Sc As Sc As Sc As Sc As Sc As Sc As Sc As Sc As Sc As Sc As Sc As Sc As Sc As Sc As Sc As Sc As Sc As Sc As Sc As Sc As Sc As Sc As Sc As Sc As Sc As Sc As Sc As Sc As Sc As Sc As Sc As Sc As Sc As Sc As Sc As", "substrate_atoms": 144, "positions_from_the_learned_potential_A": [[-13.08, 3.47, 7.15], [-13.13, 1.0, 7.14], [-4.78, -1.39, 7.71], [-10.68, 1.49, 8.16], [-8.33, -3.65, 8.25], [-7.18, -0.68, 8.82], [-13.12, 2.25, 9.49], [-5.93, -2.91, 9.39], [-4.8, -0.01, 9.88], [-8.42, -2.21, 10.52], [-10.79, 2.98, 10.57], [-11.91, 0.77, 11.19], [-13.05, 3.7, 11.71], [-5.97, -1.45, 11.73], [-14.3, 1.5, 12.29], [-8.34, -3.3, 12.87], [-8.29, -0.7, 12.9], [-11.92, 2.19, 13.4], [-6.02, -0.0, 14.01], [-6.02, -2.55, 14.06], [-14.3, 3.0, 14.67], [-8.3, -1.85, 15.15], [-13.12, 0.74, 15.17], [-11.91, 3.69, 15.73], [-5.97, -1.11, 16.37], [-10.68, 1.47, 16.37], [-7.14, -3.36, 16.83], [-13.16, 2.19, 17.42], [-8.42, -0.34, 17.5], [-4.73, -2.57, 18.14], [-10.73, 0.38, 18.73], [-10.73, 2.92, 18.59], [-7.15, -1.86, 19.12], [-13.08, 1.15, 19.74], [-13.08, 3.68, 19.65], [-4.76, -1.2, 20.15], [-8.31, 3.47, 7.15], [-8.37, 1.0, 7.14], [-7.16, 6.36, 7.71], [-5.91, 1.49, 8.16], [-10.71, 4.09, 8.25], [-2.41, -0.68, 8.82], [-8.35, 2.25, 9.49], [-8.31, 4.84, 9.39], [-0.03, -0.01, 9.88], [-3.65, -2.21, 10.52], [-6.02, 2.98, 10.57], [-7.14, 0.77, 11.19], [-8.29, 3.7, 11.71], [-8.35, 6.3, 11.73], [-9.53, 1.5, 12.29], [-10.73, 4.44, 12.87], [-3.52, -0.7, 12.9], [-7.15, 2.19, 13.4], [-1.25, -0.0, 14.01], [-8.4, 5.19, 14.06], [-9.53, 3.0, 14.67], [-3.52, -1.85, 15.15], [-8.35, 0.74, 15.17], [-7.14, 3.69, 15.75], [-8.34, 6.63, 16.36], [-5.91, 1.48, 16.38], [-9.54, 4.39, 16.85], [-8.41, 2.19, 17.42], [-3.66, -0.35, 17.52], [-7.13, 5.15, 18.14], [-5.97, 0.41, 18.81], [-6.0, 2.92, 18.6], [-9.56, 5.88, 19.17], [-8.39, 1.12, 19.74], [-8.38, 3.64, 19.65], [-7.17, 6.62, 20.01], [-3.54, 3.47, 7.15], [-3.6, 1.0, 7.14], [-14.32, -1.39, 7.71], [-13.06, -6.25, 8.16], [-5.95, 4.09, 8.25], [-16.72, -0.68, 8.82], [-3.59, 2.25, 9.49], [-15.46, -2.91, 9.39], [-14.34, -0.01, 9.88], [-6.04, 5.54, 10.52], [-13.17, -4.76, 10.57], [-2.37, 0.77, 11.19], [-3.52, 3.7, 11.71], [-15.5, -1.45, 11.73], [-4.77, 1.5, 12.29], [-5.96, 4.44, 12.87], [-17.82, -0.7, 12.9], [-2.38, 2.19, 13.4], [-15.55, -0.0, 14.01], [-15.55, -2.55, 14.06], [-4.77, 3.0, 14.67], [-5.9, 5.9, 15.16], [-3.58, 0.75, 15.18], [-14.3, -4.06, 15.76], [-15.49, -1.12, 16.38], [-13.06, -6.25, 16.35], [-4.77, 4.4, 16.87], [-3.66, 2.17, 17.47], [-17.92, -0.37, 17.55], [-14.28, -2.6, 18.14], [-1.21, 0.37, 18.62], [-13.12, -4.84, 18.64], [-16.69, -1.88, 19.34], [-3.51, 1.1, 19.81], [-3.64, 3.61, 19.59], [-14.21, -1.11, 20.03], [-10.7, -4.27, 7.15], [-10.75, -6.74, 7.14], [-9.55, -1.39, 7.71], [-15.45, 1.49, 8.16], [-13.1, -3.65, 8.25], [-11.95, -0.68, 8.82], [-10.74, -5.5, 9.49], [-10.7, -2.91, 9.39], [-9.57, -0.01, 9.88], [-13.19, -2.21, 10.52], [-8.41, -4.76, 10.57], [-16.68, 0.77, 11.19], [-10.67, -4.04, 11.71], [-10.73, -1.45, 11.73], [-11.92, -6.25, 12.29], [-13.11, -3.3, 12.87], [-13.05, -0.7, 12.9], [-9.53, -5.55, 13.4], [-10.78, -0.0, 14.01], [-10.78, -2.55, 14.06], [-11.92, -4.75, 14.67], [-13.06, -1.86, 15.16], [-17.88, 0.74, 15.18], [-9.53, -4.06, 15.76], [-10.74, -1.12, 16.36], [-15.43, 1.48, 16.37], [-11.92, -3.37, 16.87], [-10.79, -5.59, 17.45], [-13.16, -0.36, 17.53], [-9.5, -2.57, 18.12], [-15.53, 0.42, 18.7], [-8.31, -4.8, 18.59], [-11.9, -1.9, 19.23], [-10.81, -6.6, 19.8], [-10.69, -4.1, 19.56], [-9.43, -1.24, 20.15], [-11.09, -4.34, 33.0], [-16.45, 1.47, 33.18], [-16.45, 1.47, 30.38], [-11.09, -4.34, 30.35], [-11.08, -4.34, 27.63], [-16.45, 1.47, 27.63], [-16.49, 1.51, 24.9], [-11.13, -4.32, 24.88], [-11.21, -4.27, 22.18], [-16.55, 1.52, 22.12], [-7.03, -0.46, 33.0], [-5.24, -2.4, 33.18], [-5.24, -2.4, 30.38], [-7.03, -0.47, 30.35], [-7.03, -0.47, 27.63], [-5.24, -2.4, 27.63], [-5.23, -2.41, 24.93], [-7.01, -0.47, 24.9], [-7.02, -0.51, 22.22], [-5.19, -2.47, 22.19], [-7.27, -4.34, 33.0], [-12.63, 1.47, 33.18], [-12.63, 1.47, 30.38], [-7.27, -4.34, 30.35], [-7.27, -4.34, 27.63], [-12.63, 1.47, 27.63], [-12.63, 1.51, 24.93], [-7.29, -4.33, 24.85], [-7.31, -4.37, 22.1], [-12.69, 1.43, 22.27], [-14.66, -0.46, 33.0], [-12.87, -2.4, 33.18], [-12.87, -2.4, 30.38], [-14.66, -0.47, 30.35], [-14.66, -0.47, 27.63], [-12.87, -2.4, 27.63], [-12.86, -2.36, 24.89], [-14.69, -0.45, 24.99], [-14.81, -0.4, 22.43], [-12.94, -2.3, 21.91], [-3.22, -0.46, 33.0], [-8.58, 5.34, 33.18], [-8.58, 5.34, 30.38], [-3.22, -0.47, 30.35], [-3.22, -0.47, 27.63], [-8.58, 5.34, 27.63], [-8.6, 5.28, 24.92], [-3.17, -0.49, 24.94], [-3.17, -0.55, 22.32], [-8.49, 5.37, 21.77], [-10.61, 3.41, 33.0], [-8.82, 1.47, 33.18], [-8.82, 1.47, 30.38], [-10.61, 3.4, 30.35], [-10.61, 3.4, 27.63], [-8.82, 1.47, 27.63], [-8.82, 1.48, 24.92], [-10.6, 3.41, 24.77], [-10.63, 3.27, 21.73], [-8.81, 1.44, 22.28], [-10.85, -0.46, 33.0], [-9.06, -2.4, 33.18], [-9.06, -2.4, 30.38], [-10.85, -0.47, 30.35], [-10.85, -0.47, 27.63], [-9.06, -2.4, 27.63], [-9.07, -2.38, 24.93], [-10.87, -0.45, 24.92], [-10.89, -0.45, 22.25], [-9.07, -2.44, 22.22], [-18.48, -0.46, 33.0], [-16.68, -2.4, 33.18], [-16.68, -2.4, 30.38], [-18.48, -0.47, 30.35], [-18.47, -0.47, 27.63], [-16.69, -2.4, 27.63], [-16.69, -2.43, 24.88], [-18.5, -0.49, 24.99], [-18.36, -0.45, 22.43], [-16.68, -2.43, 22.11], [-6.8, 3.41, 33.0], [-5.01, 1.47, 33.18], [-5.01, 1.47, 30.38], [-6.8, 3.4, 30.35], [-6.79, 3.4, 27.63], [-5.01, 1.47, 27.63], [-4.96, 1.45, 24.88], [-6.78, 3.39, 24.83], [-6.74, 3.31, 22.11], [-4.9, 1.44, 22.15], [-14.9, -4.34, 33.0], [-13.11, -6.27, 33.18], [-13.11, -6.27, 30.38], [-14.9, -4.34, 30.35], [-14.9, -4.34, 27.63], [-13.11, -6.28, 27.63], [-13.11, -6.28, 24.93], [-14.86, -4.34, 24.9], [-14.85, -4.36, 22.24], [-13.11, -6.33, 21.66]], "relaxed_positions_A": [[-13.08, 3.47, 7.15], [-13.13, 1.0, 7.14], [-4.78, -1.39, 7.71], [-10.68, 1.49, 8.16], [-8.33, -3.65, 8.25], [-7.18, -0.68, 8.82], [-13.12, 2.25, 9.49], [-5.93, -2.91, 9.39], [-4.8, -0.01, 9.88], [-8.42, -2.21, 10.52], [-10.79, 2.98, 10.57], [-11.91, 0.77, 11.19], [-13.05, 3.7, 11.71], [-5.97, -1.45, 11.73], [-14.3, 1.5, 12.29], [-8.34, -3.3, 12.87], [-8.29, -0.7, 12.9], [-11.92, 2.19, 13.4], [-6.02, -0.0, 14.01], [-6.02, -2.55, 14.06], [-14.3, 3.0, 14.67], [-8.3, -1.85, 15.17], [-13.1, 0.74, 15.2], [-11.91, 3.69, 15.76], [-5.98, -1.1, 16.41], [-10.67, 1.49, 16.43], [-7.15, -3.36, 16.86], [-13.18, 2.21, 17.47], [-8.41, -0.33, 17.55], [-4.75, -2.55, 18.19], [-10.71, 0.42, 18.85], [-10.73, 2.96, 18.66], [-7.15, -1.82, 19.18], [-13.05, 1.17, 19.83], [-13.13, 3.69, 19.69], [-4.75, -1.17, 20.22], [-8.31, 3.47, 7.15], [-8.37, 1.0, 7.14], [-7.16, 6.36, 7.71], [-5.91, 1.49, 8.16], [-10.71, 4.09, 8.25], [-2.41, -0.68, 8.82], [-8.35, 2.25, 9.49], [-8.31, 4.84, 9.39], [-0.03, -0.01, 9.88], [-3.65, -2.21, 10.52], [-6.02, 2.98, 10.57], [-7.14, 0.77, 11.19], [-8.29, 3.7, 11.71], [-8.35, 6.3, 11.73], [-9.53, 1.5, 12.29], [-10.73, 4.44, 12.87], [-3.52, -0.7, 12.9], [-7.15, 2.19, 13.4], [-1.25, -0.0, 14.01], [-8.4, 5.19, 14.06], [-9.53, 3.0, 14.67], [-3.53, -1.84, 15.18], [-8.33, 0.75, 15.2], [-7.14, 3.69, 15.77], [-8.35, 6.64, 16.41], [-5.9, 1.5, 16.43], [-9.54, 4.39, 16.86], [-8.42, 2.21, 17.47], [-3.65, -0.32, 17.56], [-7.13, 5.17, 18.2], [-5.94, 0.43, 18.85], [-6.0, 2.95, 18.65], [-9.56, 5.89, 19.2], [-8.34, 1.14, 19.82], [-8.37, 3.67, 19.73], [-7.16, 6.63, 20.1], [-3.54, 3.47, 7.15], [-3.6, 1.0, 7.14], [-14.32, -1.39, 7.71], [-13.06, -6.25, 8.16], [-5.95, 4.09, 8.25], [-16.72, -0.68, 8.82], [-3.59, 2.25, 9.49], [-15.46, -2.91, 9.39], [-14.34, -0.01, 9.88], [-6.04, 5.54, 10.52], [-13.17, -4.76, 10.57], [-2.37, 0.77, 11.19], [-3.52, 3.7, 11.71], [-15.5, -1.45, 11.73], [-4.77, 1.5, 12.29], [-5.96, 4.44, 12.87], [-17.82, -0.7, 12.9], [-2.38, 2.19, 13.4], [-15.55, -0.0, 14.01], [-15.55, -2.55, 14.06], [-4.77, 3.0, 14.67], [-5.9, 5.9, 15.19], [-3.56, 0.75, 15.2], [-14.29, -4.06, 15.78], [-15.49, -1.11, 16.41], [-13.04, -6.25, 16.4], [-4.77, 4.39, 16.89], [-3.65, 2.2, 17.51], [-17.91, -0.34, 17.6], [-14.29, -2.58, 18.23], [-1.2, 0.4, 18.73], [-13.12, -4.8, 18.65], [-16.68, -1.86, 19.38], [-3.51, 1.13, 19.87], [-3.64, 3.64, 19.68], [-14.21, -1.11, 20.15], [-10.7, -4.27, 7.15], [-10.75, -6.74, 7.14], [-9.55, -1.39, 7.71], [-15.45, 1.49, 8.16], [-13.1, -3.65, 8.25], [-11.95, -0.68, 8.82], [-10.74, -5.5, 9.49], [-10.7, -2.91, 9.39], [-9.57, -0.01, 9.88], [-13.19, -2.21, 10.52], [-8.41, -4.76, 10.57], [-16.68, 0.77, 11.19], [-10.67, -4.04, 11.71], [-10.73, -1.45, 11.73], [-11.92, -6.25, 12.29], [-13.11, -3.3, 12.87], [-13.05, -0.7, 12.9], [-9.53, -5.55, 13.4], [-10.78, -0.0, 14.01], [-10.78, -2.55, 14.06], [-11.92, -4.75, 14.67], [-13.06, -1.85, 15.19], [-17.87, 0.74, 15.21], [-9.53, -4.07, 15.78], [-10.73, -1.11, 16.39], [-15.43, 1.48, 16.43], [-11.92, -3.36, 16.89], [-10.8, -5.56, 17.5], [-13.15, -0.35, 17.57], [-9.51, -2.54, 18.2], [-15.51, 0.45, 18.83], [-8.33, -4.77, 18.64], [-11.91, -1.86, 19.28], [-10.78, -6.58, 19.89], [-10.73, -4.08, 19.63], [-9.44, -1.19, 20.24], [-11.09, -4.34, 33.13], [-16.45, 1.47, 33.32], [-16.45, 1.47, 30.51], [-11.09, -4.34, 30.49], [-11.09, -4.34, 27.77], [-16.45, 1.47, 27.77], [-16.48, 1.51, 25.04], [-11.12, -4.32, 25.01], [-11.18, -4.29, 22.32], [-16.54, 1.5, 22.23], [-7.04, -0.46, 33.13], [-5.25, -2.4, 33.32], [-5.25, -2.4, 30.51], [-7.04, -0.47, 30.49], [-7.04, -0.47, 27.77], [-5.25, -2.41, 27.77], [-5.23, -2.41, 25.07], [-7.02, -0.47, 25.04], [-7.03, -0.53, 22.39], [-5.22, -2.46, 22.27], [-7.28, -4.34, 33.13], [-12.64, 1.47, 33.32], [-12.64, 1.47, 30.51], [-7.28, -4.34, 30.49], [-7.27, -4.34, 27.77], [-12.64, 1.47, 27.77], [-12.64, 1.5, 25.06], [-7.29, -4.32, 24.98], [-7.32, -4.36, 22.24], [-12.7, 1.44, 22.37], [-14.67, -0.46, 33.13], [-12.88, -2.4, 33.32], [-12.87, -2.4, 30.51], [-14.67, -0.47, 30.49], [-14.66, -0.47, 27.77], [-12.88, -2.41, 27.77], [-12.89, -2.38, 25.06], [-14.68, -0.46, 25.12], [-14.79, -0.42, 22.56], [-12.94, -2.33, 22.0], [-3.22, -0.46, 33.13], [-8.58, 5.34, 33.32], [-8.58, 5.34, 30.51], [-3.22, -0.47, 30.49], [-3.22, -0.47, 27.77], [-8.59, 5.34, 27.77], [-8.58, 5.3, 25.09], [-3.18, -0.5, 25.06], [-3.17, -0.55, 22.44], [-8.48, 5.37, 21.84], [-10.61, 3.41, 33.13], [-8.82, 1.47, 33.32], [-8.82, 1.47, 30.51], [-10.61, 3.4, 30.49], [-10.61, 3.4, 27.77], [-8.82, 1.47, 27.77], [-8.82, 1.47, 25.04], [-10.6, 3.41, 24.9], [-10.66, 3.26, 21.95], [-8.8, 1.43, 22.36], [-10.85, -0.46, 33.13], [-9.06, -2.4, 33.32], [-9.06, -2.4, 30.51], [-10.85, -0.47, 30.49], [-10.85, -0.47, 27.77], [-9.06, -2.41, 27.77], [-9.08, -2.39, 25.07], [-10.87, -0.47, 25.06], [-10.9, -0.46, 22.41], [-9.11, -2.43, 22.3], [-18.48, -0.46, 33.13], [-16.69, -2.4, 33.32], [-16.69, -2.4, 30.51], [-18.48, -0.47, 30.49], [-18.48, -0.47, 27.77], [-16.69, -2.41, 27.77], [-16.69, -2.43, 25.03], [-18.5, -0.49, 25.12], [-18.35, -0.47, 22.55], [-16.67, -2.45, 22.22], [-6.8, 3.41, 33.13], [-5.01, 1.47, 33.32], [-5.01, 1.47, 30.51], [-6.8, 3.4, 30.49], [-6.8, 3.4, 27.77], [-5.01, 1.47, 27.77], [-4.98, 1.44, 25.02], [-6.79, 3.39, 24.96], [-6.72, 3.32, 22.24], [-4.92, 1.41, 22.24], [-14.9, -4.34, 33.13], [-13.11, -6.28, 33.32], [-13.11, -6.28, 30.51], [-14.9, -4.34, 30.49], [-14.9, -4.34, 27.77], [-13.11, -6.28, 27.77], [-13.11, -6.29, 25.06], [-14.88, -4.35, 25.02], [-14.86, -4.39, 22.37], [-13.1, -6.35, 21.82]], "largest_force_eV_per_A": 0.016}, "notes_on_the_results": {"warnings": ["ScAs has few states at its Fermi level, which its faces, strain or doping can therefore move, and it's calculated without spin–orbit coupling."]}, "run_times": ["structure search with the learned potential PET-MAD and D3 (244 atoms): 492 s on 16 vCPUs (AMD EPYC).", "r²SCAN+rVV10 relaxation of a slab in our DFT code, 8 runs (100 to 244 atoms): 109 to 3,401 s each on 16 vCPUs (Intel Xeon).", "r²SCAN+rVV10 single point of a slab in our DFT code, 3 runs (244 atoms): 480 to 899 s each on 60 vCPUs (AMD EPYC, Intel Xeon).", "r²SCAN+rVV10 single point of a slab in our DFT code, 4 runs (100 to 144 atoms): 229 to 519 s each on 16 vCPUs (AMD EPYC, Intel Xeon)."]}